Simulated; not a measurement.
{"formula": "La2Ti2O7", "space_group": "P2_1", "property": "each d shell's own U and V, and the gap and moments with them", "method": {"name": "linear response for U and V, starting from the crystal as relaxed in r²SCAN", "program": "dft", "settings": {"element": "Ti"}, "run_in": "PBEsol+U+V", "as_run": ["The DFT code calculated U and V by linear response in PBEsol, without spin and with no atom moved, and repeated that until they were self-consistent."], "by_quantity": ["band gap: PBEsol with its own U and V"], "in_general": "U, the repulsion within a d shell, and V, that with the ligands' p shells, come from their occupations' response to shifted levels, self-consistently in PBEsol, on the ground state's structure and magnetic order. A U belongs to its functional and orbitals, here the 2+ ions'. Gaps missed measured ones by 0.7 eV on average. A 3d oxide's valence top can be falsely O p, as in LiCoO₂. The DFT code calculates the states, their responses and each U and V. Our own scripts take means, gaps and orbitals' shares from its outputs, and the middle of any V that it gives only as a range.", "caveats": ["U and V are calculated, but the orbitals on which they act were chosen here partly for giving gaps nearer to some measured ones, perhaps including this crystal's."]}, "notes": ["The DFT code calculated U and V by linear response in PBEsol, without spin and with no atom moved, and repeated that until they were self-consistent."], "values": {"mean_U_by_linear_response_in_eV": 5.87, "mean_V_to_the_ligands_by_linear_response_in_eV": 1.04, "band_gap_by_PBEsol+U+V_in_eV": 3.98, "largest_moment_of_an_atom_by_PBEsol+U+V_in_μB": 0, "d_share_of_the_valence-band_top_by_PBEsol+U+V_in_%": 1}, "structure": {"cell": {"a": 7.784, "b": 5.564, "c": 13.078, "beta": 98.57}, "sites": [["La", "2a", 0.1474, 0, 0.0819], ["La", "2a", 0.2267, 0.5906, 0.4026], ["La", "2a", 0.2792, 0.0963, 0.6148], ["La", "2a", 0.3505, 0.5429, 0.8894], ["Ti", "2a", 0.0318, 0.5845, 0.6193], ["Ti", "2a", 0.0775, 0.0533, 0.8225], ["Ti", "2a", 0.4168, 0.5491, 0.1741], ["Ti", "2a", 0.4726, 0.0858, 0.379], ["O", "2a", 0.0334, 0.3308, 0.5178], ["O", "2a", 0.0297, 0.8959, 0.686], ["O", "2a", 0.0864, 0.7929, 0.9076], ["O", "2a", 0.1033, 0.3861, 0.7266], ["O", "2a", 0.1216, 0.2734, 0.9303], ["O", "2a", 0.1741, 0.6319, 0.1952], ["O", "2a", 0.2233, 0.0508, 0.3924], ["O", "2a", 0.2733, 0.6612, 0.5932], ["O", "2a", 0.3274, 0.0217, 0.8084], ["O", "2a", 0.3834, 0.2782, 0.1028], ["O", "2a", 0.4033, 0.7633, 0.0611], ["O", "2a", 0.4381, 0.4001, 0.3154], ["O", "2a", 0.476, 0.3302, 0.5197], ["O", "2a", 0.4897, 0.8919, 0.2704]], "relaxed_in": "r²SCAN", "starting_structure": "a measured one from the Crystallography Open Database"}, "notes_on_the_results": {"notes": ["U: Ti1 5.87, Ti2 5.88, Ti3 5.87 and Ti4 5.86 eV. V: Ti–O 1.21 eV at 1.77 Å and 0.77 eV at 2.31 Å, with 0.73 to 1.23 eV at lengths between.", "Raising the d levels of one Ti atom drives electrons out of its shell at 0.337 per eV with the potential held, and at 0.121 once the other electrons have responded, on average over the Ti atoms. U is roughly the difference of those two rates' reciprocals.", "Occupations of the natural d orbitals, out of 1: Ti1, 1.98 electrons, 0.28, 0.26, 0.16 × 2, 0.13 of each spin; Ti2, 1.98 electrons, 0.29, 0.27, 0.14 × 3 of each spin; Ti3, 1.99 electrons, 0.29, 0.27, 0.16 × 2, 0.13 of each spin. The other atoms' are left out.", "Band gap: U and V give 3.98 eV, the same U alone gives 3.62 eV, and plain PBEsol gives 2.88 eV.", "Within 0.3 eV of the k-mesh's band edges, the valence band is 92% O p, and the conduction band 70% Ti d, 7% O p and 24% other orbitals. Here d is counted on the 2+ ions' orbitals, and the other orbitals are all the rest, such as s bands and the other cations' empty shells."]}, "run_times": {"this_calculation": ["PBEsol+U+V self-consistent Hubbard parameters by DFPT with ground states and bands (44 atoms, 4 k-points, 4-point q-mesh): 23 min on 60 vCPUs (AMD EPYC)."]}}